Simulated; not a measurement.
{"formula": "WAl4", "space_group": "Cm", "property": "a calculation that gave no result", "of": "relaxed structure and ground state", "method": {"name": "r²SCAN-L", "program": "VASP 6.6.1", "in_general": "The crystal is relaxed with density functional theory in VASP, a plane-wave PAW code, using r²SCAN-L, a meta-GGA functional that takes the density's Laplacian in place of the orbitals' kinetic energy, with spin. DFT starts from a learned potential's guess (PET-MAD or PET-OMat) where that lies near the starting structure, and from the starting structure too where the guess goes far. A few collinear magnetic orders are tried wherever a moment survives, and the relaxation keeps the starting symmetry unless such an order lowers it. All this is at 0 K, for perfectly ordered crystals, without zero-point energy, spin–orbit coupling, a Hubbard U or long-range dispersion forces. VASP gives the energies, forces and stresses, and our own optimiser moves the atoms and the cell, with the stress corrected for the finite cutoff. With moments it converges badly in VASP at these settings. In our tests on 16 small magnets a tenth of its runs failed, and only four crystals had a result after four or more hours on 16 CPUs. Four elements that it doesn't take here converged in it to energies that seem too low by over 0.1 eV per atom, and a compound could do the same."}, "notes": ["Its times may leave out other runs that it had begun."], "structure": {"relaxed_in": null, "starting_structure": "a calculated one from the Materials Project", "before_relaxation": {"space_group": "Cm", "cell": {"a": 5.238, "b": 17.684, "c": 5.199, "beta": 99.7}, "sites": [["W", "2a", 0, 0, 0], ["W", "4b", 0.1607, 0.3634, 0.6632], ["Al", "2a", 0.486, 0, 0.8409], ["Al", "2a", 0.8436, 0, 0.4792], ["Al", "4b", 0.1753, 0.1183, 0.7773], ["Al", "4b", 0.2987, 0.2342, 0.4128], ["Al", "4b", 0.3148, 0.3754, 0.1868], ["Al", "4b", 0.3345, 0.077, 0.3039], ["Al", "4b", 0.4672, 0.2497, 0.9216]]}}, "notes_on_the_results": {"notes": ["The electrons did not reach self-consistency."]}, "run_times": {"this_calculation": ["VASP, r²SCAN-L single point, with its SCF unconverged, 2 runs (15 atoms, 20 k-points, spin-polarised, light settings): 62 to 93 min each on 4 vCPUs.", "VASP, check of an input that wasn't run, unfinished: 3 s on 4 vCPUs (AMD EPYC).", "Together these used 10 vCPU-hours."]}}